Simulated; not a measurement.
{"step": "Ir(cyclo[CCH2CH2CHCHCH2CH2CH])* → Ir* + cyclo[CCH2CH2CHCHCH2CH2CH]*", "face": "Ir(211)", "about": "Part of a network of reactions for the thermal atomic layer deposition of Ir on itself. The slab was cut from the crystal at rev-vdW-DF2's lattice (a = 3.859 Å), and is 8.5 Å thick, with its lowest 50% of atoms held. It has (111) terraces three atoms wide, between (100) steps. In rev-vdW-DF2's tests of this slab with Cl, CO and an adatom, a finer k-mesh than the energies' moved an energy of adsorption by up to 0.008 eV (0.4%), a wider cell (where the site was the same) by 0.009 eV (0.5%), and more held layers by 0.02 eV (1.2%), where the percentages are of those energies' mean size.", "method": "Plane-wave PAW DFT in our DFT code. rev-vdW-DF2 made the structures and vibrations, from starts that learned potentials proposed, and r²SCAN+rVV10, optB88-vdW and RPBE are single points on those structures. optB88-vdW is close kin to rev-vdW-DF2, so their agreement shows little, and RPBE has no dispersion, so it binds large fragments too weakly. A star marks what is adsorbed. Each fragment is alone in its cell on a clean face, where a film that grows is crowded and rough. Energies are electronic, with no zero-point energy unless they say so. The slab is Ir72, with its lowest 36 atoms held, in a cell of 1.09 nm² by 27.5 Å, with a dipole correction. Its k-mesh is 2×2 shifted for structures and 3×3 shifted for energies, which are extrapolated from a Gaussian smearing of 0.2 eV. Each energy had a search for lower electronic states. rev-vdW-DF2's also tested for a magnet, and the other methods have spin only where it found one. Wavenumbers are with the slab held still, so by the reduced mass the stretch of a bond to one of its atoms is too low, by up to about half where that atom is much the lighter. Reactants and products are each at their lowest found, and apart, from runs that aren't among those timed here. Atoms count as bonded within 1.22 times the sum of their covalent radii plus 0.1 Å, and hollows of different stacking aren't told apart.", "search": "The learned potential PET-MAD began 64 scans, and refined the lowest, which it also tried at 24 other places. Another learned potential climbed from 32 copies of the lowest tops. DFT tried 2 of the lowest paths, and a lower one may exist. Moves between sites and conformers are taken to be faster than the step. One calculator jumped between all these structures, which is the likely cause of any warning on its trajectory's energy.", "known_errors": ["Against 15 barriers of small molecules on Ru, Rh, Ir and NiAl, derived from measurements (three are those of functionals that match molecular beams, one of them RPBE), the mean absolute error was 0.41 eV (46% of the mean size) in rev-vdW-DF2, 0.50 (55%) in r²SCAN+rVV10, 0.35 (39%) in optB88-vdW and 0.16 (18%) in RPBE. On average rev-vdW-DF2 put the 7 from the gas 0.56 eV (77%) too low, the 5 splittings on the surface 0.29 eV (31%) too low and the 3 recombinations 0.28 eV (22%) too high. In rev-vdW-DF2, 29 differences between them of over 0.2 eV (0.87 on average) were 58% off, and 86% had the right sign. So rev-vdW-DF2 missed our pass mark (0.2 eV and 25%, with differences under 50% off and 85% right in sign). RPBE met it. Trends between faces are barely tested. No measured case had a halogen, a precursor or a large ligand, or was on Mo or a silicide.", "In all 26 whole reactions that were checked against tabulated enthalpies (of metal halides, carbonyls and RuO₄), all four methods put the way from the gaseous precursor to the film too far uphill, by a mean 1.6 to 1.9 eV a molecule (47% to 57% of the mean size). Their spread doesn't show this error, and how it's shared among the steps is unknown.", "A random 162 steps were searched again on PET-MAD alone, about three times as hard and from another seed. In rev-vdW-DF2 its top was over 0.1 eV lower (about 14% of a typical barrier) in 24, and that much higher in 11. Only 10 of the lower ones were converged saddles that lead to the products, and those were at most 0.5 eV lower.", "As a test of the program alone, VASP made r²SCAN+rVV10 single points on the same structures for 1099 steps of smaller fragments without spin. Its barriers differed from our DFT code's by a mean 0.004 eV (0.6% of their mean size), and by at most 0.03."], "outcome": "The top is a saddle that was converged on DFT's forces, with a negative curvature along its mode. DFT relaxations from its two sides gave the structures before and after it. Those could stop at 0.05 eV/Å, so either may be a shelf and no true minimum.", "top_above_the_reactants_eV": {"rev-vdW-DF2": 1.82, "r²SCAN+rVV10": 1.94, "optB88-vdW": 1.72, "RPBE": 1.71, "range": "0.23 eV, 13% of their mean size (0.22 eV without RPBE)"}, "reaction_energy_eV": {"rev-vdW-DF2": 0.36, "r²SCAN+rVV10": 0.26, "optB88-vdW": 0.42, "RPBE": 0.52, "range": "0.26 eV, 67% of their mean size (0.16 eV without RPBE)", "signs": "agree"}, "rates": {"about": "By transition-state theory, at kT/h over the highest in free energy of the top and the two sides, with no tunnelling, diffusion or count of equivalent paths. Where two fragments meet, a constant is per site, and is to be multiplied by both coverages. The adsorbate's atoms vibrate harmonically on a rigid slab, with imaginary modes and those under 50 cm⁻¹ raised to that, which understates the entropy of what is loosely bound.", "°C": [200, 300, 400], "forward": {"rev-vdW-DF2_zero_point_change_to_the_top_eV": -0.09, "rev-vdW-DF2_prefactor_over_the_top_at_300_°C_per_s": "4.8e+13", "log10_rate_constant_per_s": {"rev-vdW-DF2": [-4.9, -1.6, 0.8], "r²SCAN+rVV10": [-6.2, -2.6, -0.1], "optB88-vdW": [-3.8, -0.7, 1.5], "RPBE": [-3.7, -0.6, 1.6], "range": [2.5, 2.0, 1.7], "range_without_RPBE": [2.4, 1.9, 1.6]}}, "backward": {"rev-vdW-DF2_zero_point_change_to_the_top_eV": -0.03, "rev-vdW-DF2_prefactor_over_the_top_at_300_°C_per_s": "5.7e+13", "log10_rate_constant_per_s": {"rev-vdW-DF2": [-1.6, 1.1, 3.1], "r²SCAN+rVV10": [-4.0, -0.8, 1.4], "optB88-vdW": [0.1, 2.6, 4.3], "RPBE": [1.3, 3.6, 5.1], "range": [5.3, 4.4, 3.7], "range_without_RPBE": [4.1, 3.4, 2.9]}}}, "in_rev-vdW-DF2": {"apart": {"Ir(cyclo[CCH2CH2CHCHCH2CH2CH])*": "Ir to 5 Ir; C to 1 Ir", "Ir*": "Ir to 5 Ir", "cyclo[CCH2CH2CHCHCH2CH2CH]*": "C to 2 Ir (×2); C to 1 Ir (×2); H to 1 Ir"}, "along_the_path": {"before": {"eV_against_the_top_on_the_structures_mesh": -0.06, "parting_Ir1–C3_Å": 2.17, "bonded": "Ir to 5 Ir; C to 2 Ir"}, "top": {"eV_against_the_top_on_the_structures_mesh": 0.0, "parting_Ir1–C3_Å": 2.33, "bonded": "Ir to 5 Ir; C to 2 Ir"}, "after": {"eV_against_the_top_on_the_structures_mesh": -0.19, "parting_Ir1–C3_Å": 2.86, "bonded": "Ir to 5 Ir; C to 2 Ir; C to 1 Ir"}}, "at_the_top": {"bonds_to_the_slab_Å": {"Ir1–Ir(s)": [2.52, 2.61, 2.64, 2.67, 2.72], "C2–Ir(s)": [2.08, 2.14]}, "own_bonds_Å": {"Ir1–C3": 2.33, "C2–C3": 1.47, "C3–C5": 1.52, "C5–C8": 1.53, "C8–C11": 1.5, "C11–C13": 1.35, "C13–C15": 1.5, "C2–C18": 1.52, "C15–C18": 1.53}, "bader_charge_e": -0.13, "bader_charges_e": {"Ir1": 0.01, "C2": -0.26, "C3": -0.14, "C5": 0.05, "C8": 0.04, "C11": -0.05, "C13": -0.04, "C15": 0.04, "C18": 0.04}, "work_function_eV": {"clean": 5.53, "with_it": 4.48}, "d_band_centre_of_the_bonded_atoms_when_clean_eV": -2.07, "largest_move_of_a_slab_atom_Å": 0.11, "wavenumbers_cm-1": "38i 46 64 81 103 107 127 146 154 201 251 267 335 355 408 506 526 572 645 704 724 740 818 840 859 895 959 970 977 1018 1028 1095 1130 1161 1177 1184 1217 1258 1282 1288 1307 1337 1360 1382 1385 1400 1410 1451 1643 2721 2832 2869 2904 2907 2921 2926 2950 2975 2999 3021", "structure_Å": "Ir1 0.00 0.00 0.76; C2 -3.21 0.19 1.68; C3 -1.84 0.60 2.05; H4 -1.58 1.60 1.67; C5 -1.34 0.29 3.45; H6 -0.57 1.04 3.71; H7 -2.15 0.41 4.19; C8 -0.69 -1.08 3.62; H9 -0.27 -1.16 4.64; H10 0.22 -1.11 2.95; C11 -1.44 -2.36 3.34; H12 -0.76 -3.22 3.38; C13 -2.71 -2.69 3.06; H14 -2.86 -3.77 2.92; C15 -4.01 -1.96 2.88; H16 -4.69 -2.27 3.70; H17 -4.48 -2.39 1.97; C18 -4.09 -0.44 2.75; H19 -5.15 -0.21 2.52; H20 -3.89 0.05 3.72; Ir(s) -0.86 0.92 -1.42; Ir(s) 1.31 -0.85 -1.37; Ir(s) 1.59 1.72 -0.62; Ir(s) -0.19 -2.56 0.03; Ir(s) -2.34 -0.92 0.08; Ir(s) -4.38 0.82 0.09"}}, "run_times": ["a search for a fragment's poses with the learned potential PET-MAD (92 atoms): 782 s on 16 vCPUs (AMD EPYC).", "a search for a step's saddles with the learned potential PET-MAD (92 atoms): 4,831 s on 16 vCPUs (AMD EPYC).", "rev-vdW-DF2 search for a saddle and its ends in our DFT code, with the learned potential PET-MAD choosing the steps, 3 runs (92 atoms): 604 to 7,491 s each on 16 vCPUs (AMD EPYC).", "rev-vdW-DF2 relaxation of a slab in our DFT code (72 atoms): 37 s on 16 vCPUs (AMD EPYC).", "rev-vdW-DF2 single point on a slab in our DFT code, with a search for lower electronic states, 3 runs (72 to 92 atoms): 43 to 570 s each on 16 vCPUs (AMD EPYC).", "r²SCAN+rVV10 single point on a slab in our DFT code, with a search for lower electronic states, 2 runs (72 to 92 atoms): 188 to 302 s each on 16 vCPUs (AMD EPYC).", "optB88-vdW single point on a slab in our DFT code, with a search for lower electronic states, 2 runs (72 to 92 atoms): 76 to 77 s each on 16 vCPUs (AMD EPYC).", "RPBE single point on a slab in our DFT code, with a search for lower electronic states, 2 runs (72 to 92 atoms): 53 to 67 s each on 16 vCPUs (AMD EPYC).", "searches for saddles and their ends with a learned potential, and not DFT (92 atoms): 50 s on one shared H100.", "rev-vdW-DF2 relaxation of a held top in our DFT code, with the learned potential PET-MAD choosing the steps (92 atoms): 265 s on 16 vCPUs (Intel Xeon).", "rev-vdW-DF2 force constants of an adsorbate by finite differences in our DFT code, 4 runs (92 atoms): 653 to 1,202 s each on 16 vCPUs (AMD EPYC, Intel Xeon)."]}